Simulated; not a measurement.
{"material": "amorphous Ge₁₆As₁₁Se₇₃", "family": "selector and phase-change alloys", "design": {"base": "Se", "second": "As", "second_percent": 11, "third": "Ge", "third_percent": 16, "fourth": null, "fourth_percent": 0}, "nominal_atomic_percent": {"As": 11.0, "Ge": 16.0, "Se": 73.0}, "method": "One cell of this glass, which learned potentials quenched from the melt and DFT then relaxed. One cell's values scatter about the glass's. The melts were cooled under a load, which was chosen to bring six trial glasses near their measured densities. So fast a quench leaves more disorder than a real glass has, and the composition may really crystallise or unmix. VASP then calculated the cells in r²SCAN+rVV10 at one k-point, without spin. A cell counts as relaxed if no force is over 0.15 eV/Å. A learned potential proposes how the ions follow a strain or a field, and directions in which it slides are pinned. That can leave one cell's modulus a fifth too high. The moduli are Voigt's averages, an upper bound. Neighbours are counted within 0.4 Å of the sum of their covalent radii but not across four-membered rings, and their means are over the atoms. The mean bond length averages each kind of bond's median. The formation energy is from the elements' crystals and molecules, whose runs had their own cutoff and k-meshes, with no correction. The electrons' responses are plain r²SCAN's. The spectrum is of independent electrons on a finer mesh, with the empty bands raised by HSE06's shift. Tauc's line is fitted where α is 100,000 to 400,000 per cm. The index is at 1550 nm, from that spectrum alone. The index leaves out the defects' absorption, below the Tauc gap or under 0.25 eV in r²SCAN. A nearly gapless cell's index can be a fifth from the others'.", "check_against_measurements": {"summary": "Against measurements on chalcogenide films and glasses, this method's mean error, and its root-mean-square error in a change, were: density 3% low and 4% (32 cases, and 1 with no value); Young's modulus 14% low and 20% (32 cases); index 7% high and 11% (18 cases); dielectric constant κ 4% high and 24% (8 cases, and 2 with no value); Tauc gap 22% low and 29% (27 cases). Over amorphous materials of all sorts, they were 1% high and 2% for 50 bond lengths, and 1% high and 13% for 53 coordination numbers. Between like materials the Tauc gap did no better than predicting no change. There were too few cases to judge dielectric constant κ. No formation energy or thermal conductivity was compared.", "properties": {"density": {"bar": "met", "least_change_taken_as_resolved": "10%"}, "Young's modulus": {"bar": "missed, with an error in a change of 20%, against a bar of 13% and 44% for predicting no change", "least_change_taken_as_resolved": "22%"}, "refractive index": {"bar": "missed, with an error in a change of 11%, against a bar of 3.5% and 22% for predicting no change", "least_change_taken_as_resolved": "13%"}, "mean bond length": {"bar": "missed, with an error in a change of 2.7% among films, against a bar of 2% and 22% for predicting no change", "least_change_taken_as_resolved": "4%"}, "mean coordination number": {"bar": "missed, with an error in a change of 13% (15% among films), against a bar of 10% and 69% for predicting no change", "least_change_taken_as_resolved": "17%"}}, "failed": {"Tauc gap, between like materials": "an error in a change of 29%, against a bar of 9% and 24% for predicting no change"}}, "atoms_in_the_cell": {"As": 10, "Ge": 16, "Se": 71}, "density_g_per_cm3": 4.33, "youngs_modulus_gpa": 14.786, "mean_coordination": 2.433, "mean_bond_length_angstrom": 2.395, "formation_energy_ev_per_atom": -0.095, "static_dielectric_constant": 10.272, "refractive_index": 2.681, "tauc_gap_ev": 1.495, "bulk_modulus_gpa": 12.209, "shear_modulus_gpa": 5.695, "electronic_dielectric_constant": 7.067, "hse06_gap_between_levels_at_gamma_ev": 1.287, "failures": [], "structure_from_the_learned_potential": {"cubic_cell_side_angstrom": 14.23, "positions_angstrom": {"As": [[2.961, 7.449, 4.696], [9.835, 13.48, 10.161], [8.903, 7.436, 10.66], [11.82, 5.785, 14.229], [2.182, 12.481, 10.338], [9.543, 8.455, 13.893], [0.079, 0.221, 3.949], [1.741, 3.208, 7.016], [7.328, 6.129, 1.575], [13.303, 13.494, 11.626]], "Ge": [[11.522, 13.275, 14.126], [6.572, 0.222, 9.399], [5.0, 5.251, 9.893], [2.319, 4.652, 12.145], [0.168, 8.066, 2.434], [7.148, 4.997, 6.943], [3.273, 8.7, 8.819], [3.999, 7.809, 12.171], [3.007, 6.385, 1.059], [12.951, 3.864, 6.602], [11.813, 10.462, 2.009], [9.322, 1.964, 13.984], [2.829, 14.112, 5.593], [8.405, 12.269, 7.21], [2.698, 12.639, 13.767], [4.014, 13.512, 2.306]], "Se": [[1.281, 11.417, 12.37], [4.792, 13.359, 4.539], [10.212, 3.139, 12.135], [0.852, 8.667, 9.147], [7.024, 2.473, 0.163], [9.245, 13.846, 13.831], [9.618, 10.382, 1.114], [7.48, 3.336, 3.699], [0.186, 3.605, 12.341], [8.729, 1.088, 8.958], [8.344, 14.211, 5.788], [1.038, 12.597, 5.139], [8.871, 13.084, 3.785], [12.192, 9.918, 4.315], [12.115, 2.659, 4.691], [8.968, 9.564, 11.783], [13.2, 0.598, 13.66], [12.718, 7.647, 4.085], [3.955, 6.502, 8.15], [8.234, 7.139, 7.044], [7.478, 8.337, 8.888], [11.797, 11.642, 12.475], [14.021, 2.397, 8.133], [3.73, 8.505, 0.2], [4.419, 9.627, 10.701], [5.486, 2.679, 4.696], [10.464, 11.991, 8.316], [8.149, 10.325, 5.836], [3.432, 3.507, 10.38], [2.076, 9.185, 3.292], [9.699, 5.172, 13.23], [4.863, 8.8, 5.387], [0.7, 5.969, 1.518], [11.189, 7.708, 9.882], [1.851, 1.97, 4.77], [2.712, 0.799, 13.506], [7.232, 8.067, 0.116], [9.646, 6.138, 2.257], [6.064, 2.46, 12.272], [9.262, 7.664, 4.032], [8.742, 3.709, 5.685], [7.012, 4.154, 9.173], [0.656, 5.139, 6.069], [3.142, 0.199, 7.939], [3.401, 1.435, 1.643], [1.696, 0.492, 10.92], [4.986, 4.661, 5.894], [13.439, 9.362, 0.682], [5.839, 6.33, 11.818], [11.08, 5.139, 7.223], [10.415, 2.683, 1.77], [3.666, 10.119, 6.914], [12.069, 12.799, 2.187], [5.894, 0.16, 11.679], [4.866, 11.608, 13.528], [11.709, 5.461, 9.528], [1.867, 6.926, 11.63], [7.316, 11.334, 3.869], [0.261, 10.412, 7.742], [13.123, 5.55, 12.16], [0.132, 12.403, 9.028], [5.942, 12.728, 1.084], [11.704, 0.7, 10.336], [5.062, 1.574, 8.068], [6.922, 7.152, 3.733], [4.145, 5.998, 3.12], [3.637, 4.429, 14.121], [12.395, 3.646, 1.002], [2.113, 12.186, 1.771], [6.555, 12.183, 8.732], [12.497, 0.473, 5.439]]}}, "structure_relaxed_by_dft": {"cubic_cell_side_angstrom": 14.233, "positions_angstrom": {"As": [[3.039, 7.433, 4.693], [9.807, 13.483, 10.195], [8.959, 7.478, 10.587], [11.845, 5.731, 0.066], [2.195, 12.492, 10.296], [9.507, 8.469, 13.864], [0.051, 0.278, 3.883], [1.77, 3.203, 7.067], [7.276, 6.206, 1.616], [13.324, 13.456, 11.648]], "Ge": [[11.519, 13.276, 14.168], [6.546, 0.252, 9.396], [5.01, 5.274, 9.892], [2.346, 4.679, 12.163], [0.172, 8.029, 2.449], [7.146, 4.979, 6.902], [3.291, 8.72, 8.805], [4.006, 7.824, 12.156], [3.026, 6.408, 1.058], [12.951, 3.85, 6.664], [11.82, 10.425, 2.013], [9.316, 1.964, 14.036], [2.789, 14.122, 5.588], [8.366, 12.288, 7.208], [2.704, 12.633, 13.776], [4.049, 13.474, 2.309]], "Se": [[1.31, 11.398, 12.351], [4.765, 13.348, 4.578], [10.215, 3.142, 12.178], [0.877, 8.673, 9.135], [6.995, 2.414, 0.196], [9.232, 13.85, 13.885], [9.614, 10.338, 1.132], [7.431, 3.331, 3.644], [0.2, 3.627, 12.353], [8.71, 1.113, 9.005], [8.327, 14.227, 5.795], [0.999, 12.625, 5.058], [8.868, 13.067, 3.804], [12.145, 9.856, 4.315], [12.095, 2.717, 4.701], [8.907, 9.575, 11.746], [13.251, 0.549, 13.692], [12.723, 7.591, 4.082], [3.947, 6.517, 8.137], [8.265, 7.115, 7.0], [7.514, 8.362, 8.823], [11.783, 11.639, 12.503], [14.048, 2.349, 8.155], [3.712, 8.533, 0.18], [4.423, 9.658, 10.696], [5.503, 2.63, 4.7], [10.418, 11.973, 8.341], [8.062, 10.335, 5.863], [3.443, 3.513, 10.4], [2.095, 9.139, 3.283], [9.71, 5.177, 13.269], [4.9, 8.865, 5.407], [0.734, 5.933, 1.522], [11.233, 7.752, 9.769], [1.851, 2.009, 4.777], [2.776, 0.788, 13.524], [7.181, 8.141, 0.107], [9.639, 6.205, 2.207], [6.054, 2.467, 12.3], [9.288, 7.713, 4.007], [8.746, 3.711, 5.605], [6.999, 4.135, 9.147], [0.651, 5.169, 6.217], [3.085, 0.233, 7.95], [3.465, 1.404, 1.673], [1.705, 0.483, 10.942], [4.978, 4.637, 5.894], [13.473, 9.359, 0.699], [5.88, 6.379, 11.798], [11.036, 5.06, 7.286], [10.478, 2.651, 1.807], [3.656, 10.168, 6.909], [12.064, 12.768, 2.23], [5.851, 0.17, 11.667], [4.87, 11.608, 13.5], [11.718, 5.478, 9.559], [1.867, 6.936, 11.617], [7.291, 11.352, 3.855], [0.289, 10.411, 7.704], [13.131, 5.563, 12.203], [0.103, 12.367, 9.031], [5.964, 12.768, 1.013], [11.714, 0.659, 10.346], [5.014, 1.609, 8.088], [6.943, 7.16, 3.804], [4.208, 5.982, 3.092], [3.699, 4.462, 14.122], [12.446, 3.534, 0.935], [2.142, 12.149, 1.774], [6.48, 12.229, 8.695], [12.479, 0.524, 5.385]]}}, "run_times": ["melt and quench on a learned NEP in LAMMPS, and an anneal on PET-MAD-S 1.6, 6 runs (97 to 102 atoms): 992 to 1,081 s each on 4 vCPUs (AMD EPYC).", "r²SCAN+rVV10 relaxation in VASP, 6 runs (97 to 102 atoms): 356 to 1,862 s each on 16 vCPUs (AMD EPYC, Intel Xeon).", "r²SCAN response to a field in VASP, 4 runs (97 to 102 atoms): 925 to 2,216 s each on 16 vCPUs (AMD EPYC, Intel Xeon).", "r²SCAN+rVV10 force constants in VASP, 4 runs (97 to 102 atoms): 570 to 854 s each on 16 vCPUs (AMD EPYC, Intel Xeon).", "r²SCAN+rVV10 elastic constants in VASP, 6 runs (97 to 102 atoms): 662 to 1,036 s each on 16 vCPUs (AMD EPYC, Intel Xeon).", "HSE06 levels in VASP, 4 runs (97 to 102 atoms): 138 to 190 s each on 16 vCPUs (AMD EPYC, Intel Xeon).", "r²SCAN optical spectrum in VASP, 4 runs (97 to 102 atoms): 364 to 664 s each on 16 vCPUs (AMD EPYC, Intel Xeon)."]}